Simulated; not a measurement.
{"formula": "YScSbTe", "space_group": "R3m", "property": "magnetic ground state among collinear orders", "method": {"name": "r²SCAN+rVV10", "program": "dft", "known_error": "On metals with no moment on V to Ni or in an f shell in our tests, it told rightly whether a magnet has a net moment or is an antiferromagnet in 4 of 7, gave moments to 7 of 18 that have no magnetic order, and made weak magnets' moments several times too large. Its competing phases and elements may have used any of our builds. Put on one zero, their energies agreed within 0.13 meV per atom in nine of ten, but about one magnetic run in fifty ended in another state."}, "notes": ["The moments are spins alone, and a site's is that within a sphere whose radius is about 0.4 of its atom's shortest bond.", "The values with spin–orbit coupling rest on a further run, with no atom moved and the spins started along c. All the others leave it out.", "The polarisation is averaged over about 0.1 eV."], "caution": "Some of these results are doubtful; see the notes after them.", "structure": {"cell": {"a": 4.164, "c": 21.929}, "sites": [["Y", "3a", 0, 0, 0], ["Sc", "3a", 0, 0, 0.1771], ["Sb", "3a", 0, 0, 0.5811], ["Te", "3a", 0, 0, 0.7605]], "relaxed_in": "r²SCAN+rVV10", "starting_structure": "a calculated one from the Alexandria database"}, "values": {"magnetic_order": "ferromagnetic", "kind_of_order_is_decided_in_this_method": false, "net_moment_μB_per_formula_unit": 0.56, "magnetisation_T": 0.059, "site_moments_μB": {"Y": 0.16, "Sc": 0.08}, "spin_polarisation_at_fermi_level_percent": 10, "with_spin_orbit": {"sizes_of_spin_moments_μB": {"Y": 0.17}, "net_spin_moment_μB_per_formula_unit": 0.57}, "without_it_on_the_same_k_points": {"sizes_of_spin_moments_μB": {"Y": 0.17}, "net_spin_moment_μB_per_formula_unit": 0.57}, "list_of_orders": [{"order": "parallel spins", "energy_meV_per_magnetic_atom": 0}, {"order": "no moments", "energy_meV_per_magnetic_atom": 13.6}]}, "ground_state": {"method": "r²SCAN+rVV10", "program": "dft", "energy_above_hull_meV_per_atom": 69}, "notes_on_the_results": {"notes": ["By their coarse meshes of k-points, the list's energies can be several meV off.", "The magnetic order is undecided, since the lowest states are too close to rank with confidence. One of them has no moments, and the values are for another. DFT often gives a metal weak moments that the real one lacks, so this one's may not be real.", "No state is clearly lower than this one, of those found from five collinear starts. The list's distances and energies, per Y, are from rougher runs with fewer k-points, on the structure relaxed from parallel spins. With the two compared states relaxed and with the full k-points, the best other state lies 3.6 meV per Y higher. Most of the moment lies outside the spheres of the atoms that count as magnetic, so these energies aren't couplings between those atoms' spins. One rougher run, whose opposed spins are slight within the atomic spheres, ended 2.2 meV per Y above parallel spins, and isn't counted among the other states."]}}